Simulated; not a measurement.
{"formula": "HfAu2Zn", "space_group": "P6_3/mmc", "property": "electric field gradients and quadrupole couplings", "method": {"name": "r²SCAN", "program": "dft", "known_error": "These runs use's own PAW data, which differ from the ground state's."}, "notes": ["The gradients are for atoms at rest. Vzz is the tensor's principal value of largest size. A coupling is the size of eQVzz/h, for the isotope's tabulated quadrupole moment Q (Stone, IAEA, INDC(NDS)-0833, 2021).", "Spin–orbit coupling is left out, which can move the gradients at and beside Hf and Au. In our tests it moved some heavy elements' by next to nothing, and Bi's in Bi₂Se₃ by over half."], "caution": "Some of these results are doubtful; see the notes after them.", "values": {"sites": {"Hf": {"Vzz_1e21_V_per_m2": -18.0, "asymmetry": 0.0, "isotope": "177Hf", "quadrupole_coupling_size_MHz": 1469, "highest_NQR_line_MHz": 315}, "Au": {"Vzz_1e21_V_per_m2": -1.28, "asymmetry": 0.0, "Vzz_axis": "along c (along its bonds to Au and Hf)", "isotope": "197Au", "quadrupole_coupling_size_MHz": 16.9, "highest_NQR_line_MHz": 8.44}, "Zn": {"Vzz_1e21_V_per_m2": 8.95, "asymmetry": 0.0, "isotope": "67Zn", "quadrupole_coupling_size_MHz": 26.4, "highest_NQR_line_MHz": 7.92}}}, "structure": {"cell": {"a": 4.426, "c": 8.506}, "sites": [["Hf", "2c", "1/3", "2/3", 0.25], ["Au", "4f", "1/3", "2/3", 0.5877], ["Zn", "2a", 0, 0, 0]], "relaxed_in": "r²SCAN", "starting_structure": "a calculated one from the Open Quantum Materials Database"}, "ground_state": {"method": "r²SCAN", "program": "dft", "energy_above_hull_meV_per_atom": 30, "magnetic_order": "none"}, "notes_on_the_results": {"notes": ["By Löwdin's projections in the DFT code, Au's d orbitals hold 9.58 electrons, and dxy + dx²−y² − (dxz + dyz)/2 − dz² is +0.04, with z along the axis of Vzz. These counts move charge from anions to cations, so they compare only between sites with like neighbours, and to about 0.03 electron. A positive imbalance makes Vzz more positive, but uneven p orbitals, which aren't counted, often outweigh it.", "The gradient at Au is less sure than the known error says. Those of linear gold(I) were 11 to 38% too small, and those of square-planar gold(III) up to 1.9 mm/s off, most of all where the measured one is near zero.", "At Hf and Zn, a coarser mesh of k-points may change the gradient by up to a quarter, or by 0.04 × 10²¹ V/m² where it is small.", "The remaining notes are on the crystal's structure and ground state.", "Another structure of this formula, one from the Materials Project in space group Fm-3m, lies 20 meV per atom below the crystal."]}, "run_times": {"this_property": ["r²SCAN single point with electric field gradients (8 atoms, 3,610 k-points): 42 s on 4 vCPUs (Intel Xeon).", "r²SCAN single point with electric field gradients on a coarser k-mesh as a check (8 atoms, 1,800 k-points): 65 s on 4 vCPUs (Intel Xeon).", "r²SCAN single point (8 atoms, 726 k-points): 33 s on 4 vCPUs (Intel Xeon).", "Together these used 9.3 vCPU-minutes."]}}